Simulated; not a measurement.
{"film": "amorphous Ga–Zn oxide (Ga:Zn = 1:5)", "defect": "one added F", "series": "Added F atoms in amorphous Ga–Zn oxide (Ga:Zn = 1:5), from site to site", "method": "Plane-wave PAW DFT in our DFT code, at the one k-point (¼, ¼, ¼) and at the film's own fixed lattice. r²SCAN found the structures, with the middle of a smooth cutoff at 330 eV in the searches and then at 540 eV. HSE06, DD-PBE0 and HISS are single points at those structures, at 510 eV. DD-PBE0 has 1/ε∞ = 0.288 of exact exchange, by the film's calculated ε∞, and HISS is a double range-separated hybrid. An even number of electrons was relaxed without spin, and then tested for a lower magnetic state in r²SCAN, but not in the hybrids. \"HSE06, relaxed\" is no single point, but has each structure converged again in HSE06. At each charge DFT relaxed starting structures about the site. Where a first round of those gave a form of the wanted sort, with an even number of electrons, a learned potential proposed more. The lowest form of that sort was taken, which needn't be the lowest in the cell. Where hops were searched, it then settled, step by step, into any lower minimum that it reaches with its charge kept, either over less than 0.2 eV or, if that minimum is no hop away, by a way no higher than its lowest hop. The film wasn't annealed about it. Only the ion F⁻ was searched, between the film's atoms or in the place of an O that it pushes out. The first starts lay within about 3.5 Å of the chosen O, and were followed wherever they relaxed to. A formation energy has the Fermi level at the same method's conduction edge, counts F from ½F₂ at rest, and has Kumagai and Oba's correction for a charge's images. The edges are from a 2×2×2 mesh through Γ. Electrons that spread over more than a quarter of the atoms are the band's, and give no value. Atoms' charges and spins, lengths and harmonic wavenumbers are r²SCAN's, the last with all but the defect's own atoms held. A free energy adds the ideal gases, those atoms' modes and an O₂'s spin states, less the chosen O's three modes for each O of the film that those atoms include or replace, and no other change in the film's vibrations or edges. To see whether the glass itself had relaxed, each of r²SCAN's forms was undone and relaxed, which can miss a gain. A form one hop away wasn't, and may include one. It's the end of a hop that was recorded, and others may end lower. In, Ga and Zn count as bonded to O, F or N within 2.65, 2.35 and 2.5 Å, and to Cl within 0.35 more. Two anions are bonded within 2.1 Å, or 2.3 with Cl. A metal's count of O leaves out an added O₂. Its bond to O is broken or made if it passes that length by 0.15 Å on both sides. Coordinates are in Å from the middle of the defect's anions, or from the O that has most of a lone hole, as are a form's distances to the chosen site and to other forms. The film's change leaves out any atom that is added or taken out, with its bonds.", "film's_making": "The film is modelled by 7 cubic, periodic and stoichiometric cells of 150 atoms, with no surface and no hydrogen of their own. A learned potential cooled each from a melt, at 30 K/ps from 1,900 to 700 K, at no pressure. Most compositions were cooled more slowly, but those like this one then tend to crystallise. 1 more of this film's cells was dropped for beginning to crystallise. r²SCAN relaxed the cells to zero pressure, though a cube keeps a shear stress of about 1 GPa, and aged them: it put a vacancy (neutral, and +2) or a proton at each O, or a hydride beside each metal atom, relaxed, undid that and relaxed again, and kept any form that was over 0.04 eV lower with no O–O or metal–metal bond. A wider search can still find lower ones. A sputtered or ALD film isn't made so, and its structure may differ.", "known_errors": "At 30 sites of ten such defects in three compositions, r²SCAN's search was repeated with up to twice the starts and other random shakes. Of their 55 forms, 51 kept their energy within 0.05 eV. The other four differed by 0.3 to 0.5 eV (20 to 35% of r²SCAN's mean gap), two each way, so a search can miss a lower form. In cells four times as large, relaxed again in r²SCAN at the lower cutoff and with no new search, 55 formation energies moved by 0.13 eV, and 39 levels by 0.12 (root mean squares; both about 9% of that gap). Those of charged added O, of two holes and of two trapped electrons moved by up to 0.5. At the same structures, 16 r²SCAN levels differed in VASP by 0.04 eV, and 47 formation energies by 0.08 (root mean squares; 3 and 6% of that gap).", "lab_check": "No energy or level of this defect in an amorphous film was compared with a measurement, so those and their trends with composition are unchecked. In crystals, the enthalpies of making ZnF₂ and GaF₃ from their metals' oxides and F₂, with O₂ given off, were compared with measured ones, at 298 K and with r²SCAN's harmonic modes. HSE06's were 2.5% off (0.05 eV for each F; a root mean square), within our bar of 0.2 eV, r²SCAN's and DD-PBE0's 3%, and HISS's 6%. HSE06's gap of amorphous InGaZnO₄ is 21% under measured ones, and DD-PBE0's and HISS's are 8 to 9% over.", "cell": {"atoms": "Ga12 Zn60 O78", "side_Å": 12.43, "film's_density_g/cm³": 5.27}, "site": "cell 2, site 108, an O that was chosen at random, apart from its cell's others", "cell's_gap_eV": {"r²SCAN": 1.29, "HSE06": 2.49, "DD-PBE0": 3.56, "HISS": 3.38, "HSE06, relaxed": 2.52}, "calculated_static_permittivity_in_the_correction": 11.1, "charges": [{"charge": "−1", "starting_structures": "45", "it_is": "a fluoride ion", "its_anions": [{"atom": "F", "its_metals_(and_how_many_O_each_has)": "Zn at 1.95 Å (3 O), Zn at 2.02 Å (3 O), Zn at 2.21 Å (3 O)", "Bader_charge_e": -0.8}], "from_the_chosen_site_Å": 2.71, "film's_change": {"furthest_move": "O by 1.29 Å", "move_over_0.5_Å": "1 O", "bonds_broken": "1 Zn–O"}, "atoms_within_3.5_Å_xyz": "F 0.00 0.00 0.00; Zn 0.15 1.88 -0.51; Zn 0.81 -1.51 -1.07; Zn 1.55 -0.35 1.53; O 0.14 -0.06 2.77; O 1.95 -1.93 0.47; O -0.86 -2.27 -1.40; O -1.78 1.92 -1.11; Zn -1.59 -0.72 2.45; O 2.71 1.05 0.96; O -0.33 2.92 1.05; O 1.42 2.18 -1.82; Zn -0.10 1.86 2.63; O 2.36 -0.87 -2.07; Ga -3.08 1.18 -0.02; O -3.04 0.03 1.36; Zn -1.34 -3.13 0.48", "its_own_atoms'_wavenumbers_cm⁻¹": [418, 261, 216], "formation_energy_eV": {"r²SCAN": -3.8, "HSE06": -3.88, "DD-PBE0": -4.4, "HISS": -4.53, "HSE06, relaxed": -3.88}, "of_which_the_images'_correction_in_r²SCAN_eV": 0.14, "to_add_for_a_free_energy_eV": {"against": "1 bar of F₂", "100 °C": 0.33, "250 °C": 0.45}}], "note_on_the_runs": "A run of rough relaxations has up to four, with the time of all and the steps of the longest.", "run_times": ["rough r²SCAN relaxations of a search, in our DFT code, 14 runs (150 to 151 atoms): 48 to 1,230 s each on 4 vCPUs (AMD EPYC, Intel Xeon).", "relaxations with a learned potential, and not DFT (151 atoms): 6 s on one shared H100.", "r²SCAN relaxation and single point, in our DFT code, 2 runs (150 to 151 atoms): 307 to 328 s each on 8 vCPUs (Intel Xeon).", "single points in HSE06, DD-PBE0, HISS, with the search for lower states, in our DFT code, 2 runs (150 to 151 atoms): 37 to 46 s each on one H100.", "HSE06 relaxation and single point, in our DFT code, 2 runs (150 to 151 atoms): 20 to 33 s each on one H100.", "r²SCAN force constants by finite differences, in our DFT code, 2 runs (150 to 151 atoms): 200 to 404 s each on 8 vCPUs (AMD EPYC, Intel Xeon).", "the molecule F₂ in each method, with its modes, in our DFT code (2 atoms): 238 s on 8 vCPUs (AMD EPYC 9755).", "single points in r²SCAN, HSE06, DD-PBE0, HISS, with the search for lower states, in our DFT code (150 atoms): 101 s on one H100.", "single points in HSE06, with the search for lower states, in our DFT code (150 atoms): 35 s on one H100."]}